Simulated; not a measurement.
{"formula": "Hf3RuAl3Ge2", "space_group": "P-62m", "property": "Mössbauer parameters", "of": {"nucleus": "99Ru"}, "method": {"name": "r²SCAN", "program": "dft", "known_error": "In our tests its isomer shifts missed 11 measured ones by 0.06 mm/s on average, of a range of 1.9."}, "notes": ["The parameters are for atoms at rest. Velocities are for the γ ray of 89.4 keV. The coupling is eQVzz, for the excited level's tabulated quadrupole moment Q of +231 mb (Stone, IAEA, INDC(NDS)-0833, 2021).", "The hyperfine field rests on the calculated magnetic order, leaves out its orbital and dipolar parts, which can be as large, and isn't given as a value. In our tests on two oxides, with parallel spins, it was 0.9 and 2.9 times the measured one.", "The isomer shift is against Ru metal, from the density at the nucleus by a straight line that is fitted to the measured shifts of 11 sites. Four of those are complex ions, which we calculated in salts of our own choice. We haven't compared this nucleus's calculated couplings with measured ones.", "Spin–orbit coupling is left out, which can move the gradients at and beside Hf. In our tests it moved some heavy elements' by next to nothing, and Bi's in Bi₂Se₃ by over half.", "The gradients are those of the magnetic state, whose order, uneven filling of the orbitals or slight distortion can give a site a gradient or an asymmetry that the structure's symmetry forbids."], "caution": "Some of these results are doubtful; see the notes after them.", "values": {"sites": {"Ru": {"isomer_shift_mm_per_s": -0.13, "quadrupole_coupling_mm_per_s": 0.02, "contact_hyperfine_field_T": null}}}, "structure": {"cell": {"a": 6.604, "c": 4.032}, "sites": [["Hf", "3f", 0.4171, 0, 0], ["Ru", "1a", 0, 0, 0], ["Al", "3g", 0.7645, 0, 0.5], ["Ge", "2d", "1/3", "2/3", 0.5]], "relaxed_in": "r²SCAN", "starting_structure": "a calculated one from the Alexandria database"}, "ground_state": {"method": "r²SCAN", "program": "dft", "energy_above_hull_meV_per_atom": 74, "magnetic_order": "ferromagnetic", "kind_of_order_is_decided_in_this_method": false}, "notes_on_the_results": {"notes": ["At Ru, a coarser mesh of k-points changes the quadrupole coupling by 0.01 mm/s.", "So its gradient, in 10²¹ V/m², isn't given as a value: Vzz = +0.25 along c and η = 0.", "At Ru the calculation gives a contact hyperfine field of −2.2 T, counted as positive along the crystal's net spin moment.", "By Löwdin's projections, Ru's d orbitals hold 7.62 electrons, and dxy + dx²−y² − (dxz + dyz)/2 − dz² is −0.03, with z along the axis of Vzz. These counts move charge from anions to cations, so they compare only between sites with like neighbours, and to about 0.03 electron. A positive imbalance makes Vzz more positive, but uneven p orbitals, which aren't counted, often outweigh it.", "The remaining notes are on the crystal's structure and ground state.", "The magnetic order is undecided, since the lowest states are too close to rank with confidence. DFT often gives a metal weak moments that the real one lacks, so this one's may not be real."]}, "run_times": {"this_property": ["r²SCAN single point with electric field gradients, 2 runs (9 atoms, spin-polarised): 1.7 min (1,600 k-points) and 2.2 min (2,940 k-points) on 16 vCPUs (Intel Xeon).", "r²SCAN single point (9 atoms, 768 k-points, spin-polarised): 2.9 min on 4 vCPUs (Intel Xeon).", "Together these used 75 vCPU-minutes."]}}